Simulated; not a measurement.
{"material": "amorphous SiO₂/largely crystalline HfO₂ with an oxide layer of 50% Ca and 50% Pr", "family": "dipole layers between amorphous silica and largely crystalline hafnia", "design": {"dopant": "Pr", "codopant": "Ca", "share": 50}, "added_cations_1e14_per_cm2": {"Ca": 3.63, "Pr": 3.63}, "method": "Learned potentials made this structure. NEP89 quenched the two films, and PET-MAD relaxed them, and then, with every mass set to 25 u, melted the middle of the stack at 5000 K, held it at 3200 K for 4.5 ps, cooled it to 1400 K in 9 ps and then to 100 K, and relaxed it. r²SCAN in our DFT code at 500 eV (PAW, Γ point, dipole correction) then relaxed it for up to 12 steps, towards 0.12 eV/Å. Atoms tagged 0 stayed where the potentials put them, and those tagged 2 moved as one body. The undoped stacks' and crystalline oxides' values were calculated beforehand in our DFT code, with the same PAW files. A threshold shift is the vacuum step of a blank, which is the same stack with a layer of HfO₂, less this stack's. The learned potential is poor for open 4f shells, so it melted La in place of Pr, and only the DFT relaxation tells the two apart. There Pr is trivalent, with its 4f electrons held in the core, so their levels are left out of the gap.", "check_against_measurements": "This method missed its check: for six elements, differences between mean shifts were 0.32 V off, where 0.25 was allowed and predicting no change gives 0.44. That supports a large change's direction, and not its size. The other quantities are unchecked. No measured shift was compared for Ca. No measured shift was compared for Pr.", "limits": "There is no silicon channel, gate metal or fixed charge, and the layer was put at the interface by hand. The potentials have no explicit long-range electrostatics. PET-MAD's energies favour large dipoles more than r²SCAN's do, so it probably exaggerates differences between layers. The slab's free faces can set its gap. The melt's height is fixed by an assumed volume for each oxide, which the added thickness mostly repeats.", "note": "This is one small glass. Its step scatters from glass to glass by 0.6 to 1.2 V, depending on the layer, so only the mean of many is a prediction. A state's shares are as our DFT code divides it among the atoms, and another division would give other shares.", "caution": "Some of these results are doubtful; see the notes after them.", "zero_of_the_shifts": "The blank only adds HfO₂ to HfO₂, which should shift nothing, yet its vacuum step lies 0.26 ± 0.05 V from that of the stack with no layer, for an unknown cause. So the zero of these shifts is unsure by about that much, and those from the blank were mostly more negative than the measured ones.", "threshold_shift_of_all_cells_V": {"mean": -0.807, "standard_error": 0.086, "cells": 125, "mean_from_the_stack_with_no_layer": -0.549}, "r2SCAN": {"vacuum_step_hafnia_less_silica_eV": -0.244, "slab_gap_eV": 3.886, "highest_filled_state_shares": {"O": 0.94, "Si": 0.0, "Hf": 0.02, "Pr": 0.03, "Ca": 0.0}, "lowest_empty_state_shares": {"O": 0.65, "Si": 0.28, "Hf": 0.01, "Pr": 0.02, "Ca": 0.05}, "threshold_shift_V": -1.276, "largest_force_left_eV_per_angstrom": 0.543, "dopants": {"Ca": {"effective_coordination_number": 4.71, "oxygen_bond_angstrom": 2.371, "share_of_its_oxygens_on_Si": 0.67, "share_of_its_oxygens_on_Hf": 0.39}, "Pr": {"effective_coordination_number": 5.69, "oxygen_bond_angstrom": 2.426, "share_of_its_oxygens_on_Si": 0.53, "share_of_its_oxygens_on_Hf": 0.47}}, "Si_O_Si_bridges": 42, "oxygens_on_one_Si": 12, "O_O_bonds": 0}, "structure_from_the_learned_potentials": {"cell_angstrom": [10.5, 10.5, 29.0], "elements": "O Si O Si O O O Si O O Si Si O O Si Si O Si O Si O O O O O O Si O O Si Si O Si O O O O O O O O O Si O Si Si Si Si O O O O O O O O Si Si O O O O Si Si O O Si O O O O Si O O Hf O Hf O O O O O O O Hf Hf O Hf O O O O O O O O O O O Hf O Hf O O O Hf Hf O Hf O Hf O O O O Hf O O O O O Hf Hf Hf O Hf O Hf O O O O O Hf Hf O Hf Hf Hf O Hf O Hf O Pr O O Ca Pr Ca Ca Ca O Pr O O O O O Pr O O", "tags": "100110101110011100010110001110011100100000011001011110001000101100111110121121111111111222122111222222212111222122212121222111112221211222211122111111111111111111", "positions_angstrom": [[6.108, 1.795, 12.597], [8.084, 5.656, 6.606], [2.458, 1.23, 7.802], [9.521, 2.373, 13.919], [4.052, 6.12, 9.927], [4.621, 7.228, 5.511], [2.178, 3.22, 9.887], [8.967, 0.831, 7.19], [3.79, 9.871, 11.854], [5.584, 8.3, 10.62], [2.873, 3.471, 11.395], [7.81, 8.662, 6.808], [7.625, 8.585, 8.441], [9.977, 9.426, 10.94], [3.119, 6.415, 11.226], [6.504, 9.146, 9.586], [8.011, 5.58, 8.234], [2.859, 3.557, 5.773], [8.404, 7.239, 6.279], [8.539, 8.781, 11.335], [5.014, 1.647, 7.249], [8.491, 8.599, 12.895], [9.278, 3.022, 12.357], [6.356, 9.006, 6.176], [0.539, 3.223, 7.971], [4.599, 8.04, 7.974], [5.928, 2.718, 11.274], [9.194, 4.795, 10.499], [5.614, 8.724, 13.451], [5.016, 5.669, 5.925], [3.93, 6.607, 8.401], [7.529, 9.847, 10.635], [1.233, 7.404, 9.212], [2.597, 5.015, 11.848], [9.648, 1.973, 6.242], [4.716, 5.544, 7.503], [1.002, 0.854, 10.449], [10.43, 6.488, 8.958], [6.643, 5.344, 5.841], [5.637, 10.237, 8.764], [2.336, 6.854, 8.158], [2.965, 3.714, 7.384], [6.07, 1.26, 8.396], [6.971, 3.95, 11.374], [4.801, 8.656, 12.09], [10.417, 3.417, 6.452], [4.815, 8.59, 6.445], [4.151, 1.068, 16.105], [9.85, 0.458, 8.485], [7.988, 2.06, 14.43], [6.034, 3.92, 14.163], [2.147, 2.636, 12.516], [1.756, 7.164, 10.732], [3.967, 4.629, 5.178], [7.546, 1.38, 7.748], [0.984, 8.976, 9.05], [6.398, 2.383, 14.143], [3.644, 0.997, 6.66], [3.87, 9.921, 6.23], [9.304, 4.615, 6.221], [4.435, 3.293, 11.208], [1.226, 3.705, 5.469], [8.945, 6.113, 9.518], [8.406, 4.407, 11.953], [8.76, 9.914, 6.402], [3.258, 1.998, 5.413], [0.199, 10.207, 9.704], [5.571, 1.462, 15.252], [6.134, 2.067, 9.792], [8.455, 7.282, 10.543], [10.408, 3.43, 14.792], [2.073, 2.758, 8.337], [9.02, 6.667, 15.463], [3.265, 9.016, 22.0], [8.419, 3.762, 18.276], [8.5, 9.767, 16.574], [1.513, 7.902, 22.286], [3.127, 7.369, 17.977], [1.594, 1.922, 19.972], [3.948, 1.876, 17.588], [1.464, 7.71, 20.166], [8.512, 2.514, 20.171], [4.98, 7.456, 20.012], [1.452, 5.142, 19.916], [3.427, 1.15, 19.578], [3.064, 6.232, 19.753], [4.172, 4.708, 19.327], [10.264, 10.488, 23.388], [8.512, 4.086, 23.814], [5.011, 4.085, 23.822], [5.32, 7.642, 16.289], [8.515, 1.28, 23.763], [1.515, 9.34, 23.812], [0.137, 10.186, 18.512], [6.568, 5.182, 18.123], [10.193, 4.92, 17.951], [10.262, 9.016, 21.999], [8.512, 9.338, 23.814], [5.013, 6.529, 23.765], [3.264, 5.236, 23.39], [10.26, 1.239, 21.804], [3.265, 10.485, 23.391], [1.51, 6.53, 23.757], [4.473, 10.014, 16.461], [1.509, 1.282, 23.761], [10.143, 1.305, 19.594], [10.286, 6.171, 19.671], [5.462, 10.366, 19.138], [6.763, 10.486, 23.391], [3.266, 3.766, 22.0], [8.511, 2.65, 22.288], [3.03, 9.839, 18.952], [6.759, 3.767, 22.001], [3.265, 1.239, 21.808], [5.014, 9.337, 23.818], [10.079, 5.109, 16.0], [6.758, 6.49, 21.809], [2.894, 1.411, 15.158], [6.761, 9.018, 21.998], [5.0, 2.313, 20.179], [10.263, 6.488, 21.804], [8.512, 7.901, 22.288], [6.762, 5.235, 23.392], [1.498, 8.707, 18.259], [8.558, 7.669, 20.181], [8.72, 8.977, 18.336], [8.239, 4.228, 16.318], [4.869, 8.656, 18.076], [1.516, 4.088, 23.814], [3.264, 6.489, 21.807], [5.016, 1.28, 23.767], [8.482, 5.163, 19.817], [8.514, 6.527, 23.758], [5.034, 3.752, 17.907], [6.892, 6.521, 19.664], [10.264, 3.764, 21.999], [5.013, 7.899, 22.29], [1.515, 2.65, 22.287], [10.264, 5.236, 23.388], [3.919, 7.226, 12.333], [6.759, 1.229, 19.689], [6.881, 8.061, 18.31], [5.012, 2.649, 22.291], [6.762, 1.241, 21.807], [6.66, 5.718, 15.48], [1.536, 9.108, 16.344], [8.546, 5.487, 13.066], [2.528, 3.714, 14.751], [10.23, 7.264, 13.584], [6.626, 9.537, 15.194], [10.368, 2.721, 10.383], [10.41, 0.458, 16.237], [1.346, 5.812, 15.138], [1.939, 0.204, 12.862], [10.338, 0.998, 13.924], [8.387, 0.005, 19.612], [9.757, 2.206, 17.892], [6.744, 2.507, 18.125], [1.594, 8.559, 13.648], [3.016, 7.704, 15.259], [4.359, 4.464, 16.25], [10.239, 7.579, 18.16]]}, "structure_after_r2SCAN": {"cell_angstrom": [10.5, 10.5, 29.0], "elements": "O Si O Si O O O Si O O Si Si O O Si Si O Si O Si O O O O O O Si O O Si Si O Si O O O O O O O O O Si O Si Si Si Si O O O O O O O O Si Si O O O O Si Si O O Si O O O O Si O O Hf O Hf O O O O O O O Hf Hf O Hf O O O O O O O O O O O Hf O Hf O O O Hf Hf O Hf O Hf O O O O Hf O O O O O Hf Hf Hf O Hf O Hf O O O O O Hf Hf O Hf Hf Hf O Hf O Hf O Pr O O Ca Pr Ca Ca Ca O Pr O O O O O Pr O O", "tags": "100110101110011100010110001110011100100000011001011110001000101100111110121121111111111222122111222222212111222122212121222111112221211222211122111111111111111111", "positions_angstrom": [[6.195, 1.602, 12.373], [8.084, 5.656, 6.606], [2.458, 1.23, 7.802], [9.46, 2.025, 13.74], [4.052, 6.068, 9.907], [4.621, 7.228, 5.511], [2.24, 3.271, 9.857], [8.967, 0.831, 7.19], [3.7, 9.776, 11.291], [5.636, 8.192, 10.52], [2.881, 3.464, 11.379], [7.81, 8.662, 6.808], [7.625, 8.585, 8.441], [9.954, 9.432, 10.929], [3.1, 6.382, 11.182], [6.522, 9.14, 9.56], [8.011, 5.58, 8.234], [2.859, 3.557, 5.773], [8.404, 7.239, 6.279], [8.534, 8.74, 11.321], [5.014, 1.647, 7.249], [8.348, 8.58, 12.883], [9.133, 2.88, 12.309], [6.356, 9.006, 6.176], [0.539, 3.223, 7.971], [4.599, 8.04, 7.974], [5.953, 2.715, 11.229], [9.18, 4.786, 10.558], [5.358, 8.978, 13.216], [5.016, 5.669, 5.925], [3.93, 6.607, 8.401], [7.519, 9.822, 10.636], [1.23, 7.402, 9.201], [2.682, 4.992, 11.881], [9.648, 1.973, 6.242], [4.716, 5.544, 7.503], [1.001, 0.87, 10.378], [10.43, 6.488, 8.958], [6.643, 5.344, 5.841], [5.637, 10.237, 8.764], [2.336, 6.854, 8.158], [2.965, 3.714, 7.384], [6.07, 1.26, 8.396], [6.912, 4.012, 11.428], [4.708, 8.69, 11.825], [10.417, 3.417, 6.452], [4.815, 8.59, 6.445], [4.045, 0.662, 15.731], [9.85, 0.458, 8.485], [7.953, 1.547, 14.264], [6.062, 3.563, 14.091], [1.987, 2.638, 12.38], [1.738, 7.09, 10.7], [3.967, 4.629, 5.178], [7.546, 1.38, 7.748], [0.984, 8.976, 9.05], [6.394, 2.033, 13.965], [3.644, 0.997, 6.66], [3.87, 9.921, 6.23], [9.304, 4.615, 6.221], [4.419, 3.161, 11.312], [1.226, 3.705, 5.469], [8.952, 6.089, 9.537], [8.387, 4.37, 12.011], [8.76, 9.914, 6.402], [3.258, 1.998, 5.413], [0.176, 10.204, 9.684], [5.487, 1.062, 14.957], [6.124, 2.172, 9.714], [8.44, 7.262, 10.535], [10.424, 3.025, 14.594], [2.073, 2.758, 8.337], [8.804, 6.505, 15.645], [3.301, 8.489, 21.482], [8.484, 3.27, 17.756], [8.889, 9.27, 15.885], [1.549, 7.375, 21.768], [3.186, 6.936, 17.456], [1.601, 1.442, 19.492], [3.899, 1.455, 17.201], [1.522, 7.191, 19.675], [8.533, 1.987, 19.666], [5.036, 7.059, 19.507], [1.564, 4.636, 19.305], [3.429, 0.671, 19.118], [3.152, 5.758, 19.229], [4.492, 4.36, 19.101], [10.3, 9.962, 22.87], [8.548, 3.56, 23.296], [5.047, 3.559, 23.304], [5.327, 7.345, 15.764], [8.551, 0.754, 23.245], [1.552, 8.814, 23.294], [0.21, 9.686, 18.074], [6.583, 4.756, 17.592], [10.243, 4.441, 17.415], [10.299, 8.49, 21.481], [8.548, 8.812, 23.296], [5.049, 6.002, 23.247], [3.301, 4.709, 22.872], [10.296, 0.712, 21.286], [3.301, 9.959, 22.873], [1.546, 6.003, 23.239], [4.185, 9.576, 16.022], [1.545, 0.755, 23.243], [10.153, 0.777, 19.118], [10.352, 5.636, 19.167], [5.496, 9.947, 18.527], [6.8, 9.96, 22.873], [3.302, 3.24, 21.482], [8.548, 2.124, 21.77], [3.063, 9.343, 18.574], [6.795, 3.24, 21.483], [3.301, 0.713, 21.29], [5.05, 8.81, 23.3], [9.96, 4.868, 15.537], [6.794, 5.963, 21.291], [2.761, 1.092, 14.84], [6.797, 8.491, 21.48], [5.029, 1.836, 19.657], [10.299, 5.962, 21.286], [8.548, 7.375, 21.77], [6.798, 4.708, 22.874], [1.562, 8.22, 17.828], [8.603, 7.173, 19.638], [8.809, 8.401, 17.678], [8.245, 3.815, 15.837], [4.909, 8.227, 17.584], [1.552, 3.561, 23.296], [3.3, 5.963, 21.289], [5.053, 0.753, 23.249], [8.516, 4.664, 19.288], [8.551, 6.001, 23.24], [5.052, 3.314, 17.571], [6.922, 6.051, 19.151], [10.3, 3.238, 21.481], [5.049, 7.372, 21.771], [1.551, 2.124, 21.769], [10.3, 4.709, 22.869], [3.912, 7.246, 12.246], [6.799, 0.754, 19.161], [6.93, 7.609, 17.769], [5.048, 2.122, 21.773], [6.798, 0.714, 21.289], [6.67, 5.491, 15.222], [1.363, 8.646, 15.904], [8.62, 5.344, 13.23], [2.385, 3.495, 14.668], [10.158, 7.869, 14.233], [6.89, 9.446, 14.595], [10.528, 2.796, 10.572], [10.752, 0.277, 15.895], [1.181, 5.727, 14.791], [2.032, 0.138, 12.577], [10.316, 0.681, 13.586], [8.376, -0.504, 18.883], [9.844, 1.74, 17.429], [6.778, 2.055, 17.621], [1.676, 8.568, 13.328], [3.111, 7.499, 14.782], [4.135, 4.068, 16.066], [10.358, 7.068, 17.708]]}, "notes_on_the_results": {"known_limit": "Where our DFT code holds a lanthanide's 4f shell in the core, it uses pslibrary's PAW files with an added f projector. That projector was set by agreement with VASP, so a repeat in VASP isn't wholly independent. "}, "run_times": ["melt and quench of 2 cells with the learned potential PET-MAD, 64 runs (162 atoms): 2,072 to 5,404 s each on 4 vCPUs (AMD EPYC, Intel Xeon).", "r²SCAN relaxation in our DFT code, 126 runs (162 atoms): 146 to 1,388 s each on 16 vCPUs (AMD EPYC, Intel Xeon).", "HSE06 single point in our DFT code, 4 runs (162 atoms): 453 to 1,267 s each on 16 vCPUs (AMD EPYC, Intel Xeon)."]}